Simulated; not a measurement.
{"step": "Ni(PF3)2* → Ni(PF3)* + PF3*", "face": "NiSi₂(111)", "about": "Part of a network of reactions for the thermal atomic layer deposition of NiSi2 on itself. The slab was cut from the crystal at rev-vdW-DF2's lattice (a = 5.437 Å), and is 10.9 Å thick, with its lowest 50% of atoms held and Si outermost. In rev-vdW-DF2 it had the lowest surface energy of 18 endings of 9 low-index faces that aren't polar, each in its smallest cell, at chemical potentials midway between those of the film's equilibria with its two neighbouring solids. In rev-vdW-DF2's tests of this slab with Cl, CO and an adatom, a finer k-mesh than the energies' moved an energy of adsorption by up to 0.02 eV (2.5%), a wider cell (where the site was the same) by 0.009 eV (1.1%), and more held layers by 0.01 eV (1.2%), where the percentages are of those energies' mean size.", "method": "Plane-wave PAW DFT in our DFT code. rev-vdW-DF2 made the structures and vibrations, from starts that learned potentials proposed, and r²SCAN+rVV10, optB88-vdW and RPBE are single points on those structures. optB88-vdW is close kin to rev-vdW-DF2, so their agreement shows little, and RPBE has no dispersion, so it binds large fragments too weakly. A star marks what is adsorbed. Each fragment is alone in its cell on a clean face, where a film that grows is crowded and rough. Energies are electronic, with no zero-point energy unless they say so. The slab is Ni36Si72, with its lowest 54 atoms held, in a cell of 1.15 nm² by 27.5 Å, with a dipole correction. Its k-mesh is 2×2 shifted for structures and 3×3 shifted for energies, which are extrapolated from a Gaussian smearing of 0.2 eV. Each energy had a search for lower electronic states. rev-vdW-DF2's also tested for a magnet, and the other methods have spin only where it found one. Wavenumbers are with the slab held still, so by the reduced mass the stretch of a bond to one of its atoms is too low, by up to about half where that atom is much the lighter. Reactants and products are each at their lowest found, and apart, from runs that aren't among those timed here. Atoms count as bonded within 1.22 times the sum of their covalent radii plus 0.1 Å, and hollows of different stacking aren't told apart.", "search": "The learned potential PET-MAD began 18 scans and 40 guesses with the bonds half made, and refined the lowest, which it also tried at 24 other places. Another learned potential climbed from 32 copies of the lowest tops. DFT tried 2 of the lowest paths, and a lower one may exist. Moves between sites and conformers are taken to be faster than the step. One calculator jumped between all these structures, which is the likely cause of any warning on its trajectory's energy.", "known_errors": ["Against 15 barriers of small molecules on Ru, Rh, Ir and NiAl, derived from measurements (three are those of functionals that match molecular beams, one of them RPBE), the mean absolute error was 0.41 eV (46% of the mean size) in rev-vdW-DF2, 0.50 (55%) in r²SCAN+rVV10, 0.35 (39%) in optB88-vdW and 0.16 (18%) in RPBE. On average rev-vdW-DF2 put the 7 from the gas 0.56 eV (77%) too low, the 5 splittings on the surface 0.29 eV (31%) too low and the 3 recombinations 0.28 eV (22%) too high. In rev-vdW-DF2, 29 differences between them of over 0.2 eV (0.87 on average) were 58% off, and 86% had the right sign. So rev-vdW-DF2 missed our pass mark (0.2 eV and 25%, with differences under 50% off and 85% right in sign). RPBE met it. Trends between faces are barely tested. No measured case had a halogen, a precursor or a large ligand, or was on Mo or a silicide.", "In all 26 whole reactions that were checked against tabulated enthalpies (of metal halides, carbonyls and RuO₄), all four methods put the way from the gaseous precursor to the film too far uphill, by a mean 1.6 to 1.9 eV a molecule (47% to 57% of the mean size). Their spread doesn't show this error, and how it's shared among the steps is unknown.", "A random 162 steps were searched again on PET-MAD alone, about three times as hard and from another seed. In rev-vdW-DF2 its top was over 0.1 eV lower (about 14% of a typical barrier) in 24, and that much higher in 11. Only 10 of the lower ones were converged saddles that lead to the products, and those were at most 0.5 eV lower.", "As a test of the program alone, VASP made r²SCAN+rVV10 single points on the same structures for 1099 steps of smaller fragments without spin. Its barriers differed from our DFT code's by a mean 0.004 eV (0.6% of their mean size), and by at most 0.03."], "outcome": "The top is a saddle that was converged on DFT's forces, with a negative curvature along its mode. DFT relaxations from its two sides gave the structures before and after it. Those could stop at 0.05 eV/Å, so either may be a shelf and no true minimum.", "top_above_the_reactants_eV": {"rev-vdW-DF2": 0.96, "r²SCAN+rVV10": 0.94, "optB88-vdW": 1.04, "RPBE": 1.06, "range": "0.12 eV, 12% of their mean size (0.10 eV without RPBE)"}, "reaction_energy_eV": {"rev-vdW-DF2": -0.03, "r²SCAN+rVV10": 0.11, "optB88-vdW": 0.02, "RPBE": -0.13, "range": "0.24 eV, of values near zero (0.14 eV without RPBE)", "signs": "differ, but only by RPBE's"}, "rates": {"about": "By transition-state theory, at kT/h over the highest in free energy of the top and the two sides, with no tunnelling, diffusion or count of equivalent paths. Where two fragments meet, a constant is per site, and is to be multiplied by both coverages. The adsorbate's atoms vibrate harmonically on a rigid slab, with imaginary modes and those under 50 cm⁻¹ raised to that, which understates the entropy of what is loosely bound.", "°C": [200, 300, 400], "forward": {"rev-vdW-DF2_zero_point_change_to_the_top_eV": -0.03, "rev-vdW-DF2_prefactor_over_the_top_at_300_°C_per_s": "3.0e+12", "log10_rate_constant_per_s": {"rev-vdW-DF2": [2.5, 4.3, 5.5], "r²SCAN+rVV10": [2.7, 4.4, 5.6], "optB88-vdW": [1.6, 3.6, 4.9], "RPBE": [1.5, 3.4, 4.8], "range": [1.2, 1.0, 0.8], "range_without_RPBE": [1.1, 0.8, 0.7]}}, "backward": {"rev-vdW-DF2_zero_point_change_to_the_top_eV": 0.01, "rev-vdW-DF2_prefactor_over_the_top_at_300_°C_per_s": "3.2e+11", "log10_rate_constant_per_s": {"rev-vdW-DF2": [0.9, 2.8, 4.1], "r²SCAN+rVV10": [2.7, 4.2, 5.3], "optB88-vdW": [0.6, 2.5, 3.8], "RPBE": [-1.2, 1.0, 2.6], "range": [3.9, 3.2, 2.7], "range_without_RPBE": [2.1, 1.7, 1.5]}}}, "in_rev-vdW-DF2": {"apart": {"Ni(PF3)2*": "Ni to 1 Ni and 3 Si", "Ni(PF3)*": "Ni to 3 Ni and 4 Si", "PF3*": "no bond to the slab"}, "along_the_path": {"before": {"eV_against_the_top_on_the_structures_mesh": -0.92, "parting_Ni1–P3_Å": 2.09, "bonded": "Ni to 1 Ni and 3 Si"}, "top": {"eV_against_the_top_on_the_structures_mesh": 0.0, "parting_Ni1–P3_Å": 2.41, "bonded": "Ni to 1 Ni and 4 Si; P to 1 Si"}, "after": {"eV_against_the_top_on_the_structures_mesh": -0.95, "parting_Ni1–P3_Å": 4.54, "bonded": "Ni to 3 Ni and 4 Si"}}, "at_the_top": {"bonds_to_the_slab_Å": {"Ni1–Si(s)": [2.37, 2.42, 2.53, 2.58], "Ni1–Ni(s)": [2.77], "P3–Si(s)": [2.37]}, "own_bonds_Å": {"Ni1–P3": 2.41, "F2–P3": 1.6, "P3–F4": 1.58, "P3–F5": 1.61, "Ni1–P7": 2.1, "F6–P7": 1.58, "P7–F8": 1.57, "P7–F9": 1.57}, "bader_charge_e": -0.32, "bader_charges_e": {"Ni1": -0.04, "F2": -0.8, "P3": 2.06, "F4": -0.79, "F5": -0.79, "F6": -0.81, "P7": 2.41, "F8": -0.78, "F9": -0.79}, "work_function_eV": {"clean": 4.74, "with_it": 4.99}, "d_band_centre_of_the_bonded_atoms_when_clean_eV": -2.67, "largest_move_of_a_slab_atom_Å": 0.09, "wavenumbers_cm-1": "53i 27 35 44 55 77 94 107 118 123 167 170 195 206 273 307 347 355 366 463 488 719 733 813 820 840 850", "structure_Å": "Ni1 0.00 0.00 1.00; F2 3.53 0.52 2.52; P3 1.94 0.62 2.29; F4 1.62 1.91 3.15; F5 1.69 -0.48 3.44; F6 -2.68 -0.35 2.67; P7 -1.11 -0.32 2.75; F8 -0.98 0.66 3.97; F9 -0.92 -1.68 3.52; Si(s) 0.06 0.06 -1.53; Ni(s) -1.85 -1.04 -0.78; Si(s) 2.05 1.22 0.00; Si(s) -1.85 1.19 -0.01; Si(s) 0.07 -2.17 0.05"}}, "run_times": ["a search for a fragment's poses with the learned potential PET-MAD (117 atoms): 901 s on 16 vCPUs (AMD EPYC).", "a search for a step's saddles with the learned potential PET-MAD (117 atoms): 4,646 s on 16 vCPUs (Intel Xeon).", "rev-vdW-DF2 search for a saddle and its ends in our DFT code, with the learned potential PET-MAD choosing the steps, 2 runs (117 atoms): 359 to 1,339 s each on 16 vCPUs (AMD EPYC).", "rev-vdW-DF2 relaxation of a slab in our DFT code (108 atoms): 33 s on 16 vCPUs (AMD EPYC).", "rev-vdW-DF2 single point on a slab in our DFT code, with a search for lower electronic states, 3 runs (108 to 117 atoms): 26 to 490 s each on 16 vCPUs (AMD EPYC, Intel Xeon).", "r²SCAN+rVV10 single point on a slab in our DFT code, with a search for lower electronic states, 2 runs (108 to 117 atoms): 128 to 178 s each on 16 vCPUs (AMD EPYC).", "optB88-vdW single point on a slab in our DFT code, with a search for lower electronic states, 2 runs (108 to 117 atoms): 47 to 53 s each on 16 vCPUs (AMD EPYC).", "RPBE single point on a slab in our DFT code, with a search for lower electronic states, 2 runs (108 to 117 atoms): 45 to 94 s each on 16 vCPUs (AMD EPYC, Intel Xeon).", "searches for saddles and their ends with a learned potential, and not DFT (117 atoms): 10 s on one shared H100.", "rev-vdW-DF2 force constants of an adsorbate by finite differences in our DFT code, 2 runs (117 atoms): 486 to 612 s each on 16 vCPUs (AMD EPYC, Intel Xeon)."]}